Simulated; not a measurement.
{"formula": "K2SrOsO5", "space_group": "Immm", "property": "band gap", "method": {"name": "HSE06, without phonons or spin–orbit coupling", "program": "dft", "known_error": "In our one test on a magnet of a 4d or 5d metal HSE06's gap was about 2 eV wider than the measured one, and in 44 magnetic insulators of 3d metals it missed by 0.7 eV on average."}, "notes": ["Whether the gap is direct is judged in the zone of the magnetic cell, which is twice as large as the crystal's primitive cell and folds its bands.", "HSE06 with spin–orbit coupling isn't set up here for magnets.", "Spin–orbit coupling, which is left out, may change this gap.", "An atomic sphere holds only a third to three quarters of a 4d or 5d ion's spin.", "The remaining notes are on the crystal's structure and ground state.", "The ground state's two gaps alone don't show whether spin–orbit coupling has inverted the bands.", "The magnetic orders were compared without spin–orbit coupling, which is strong on Os, and can change which is lowest.", "r²SCAN can choose the wrong magnetic order, or give one to a crystal that really has none."], "caution": "Some of these results are doubtful; see the notes after them.", "structure": {"cell": {"a": 3.82, "b": 5.685, "c": 12.626}, "sites": [["K", "4i", 0, 0, 0.2816], ["Sr", "2b", 0, 0.5, 0.5], ["Os", "2d", 0.5, 0, 0.5], ["O", "2c", 0.5, 0.5, 0], ["O", "8l", 0, 0.2587, 0.1054]], "relaxed_in": "r²SCAN", "starting_structure": "a calculated one from the Alexandria database"}, "values": {"band_gap_eV": 1.23, "gap_type": "indirect", "least_direct_gap_eV": 1.37, "band_gap_with_spin_orbit_eV": null, "sizes_of_the_largest_moments_within_atomic_spheres_μB": {"Os": 0.84}}, "ground_state": {"method": "r²SCAN", "program": "dft", "energy_above_hull_meV_per_atom": 34, "band_gap_eV": 0.14, "band_gap_with_spin_orbit_eV": 0.23, "magnetic_order": "antiferromagnetic"}, "notes_on_the_results": {"notes": ["HSE06 can hold up moments and open a false gap in a compound of a 4d or 5d metal that is really a metal, as many ruthenates and molybdates are."]}, "run_times": {"this_property": ["HSE06 single point with band energies, 2 runs (18 atoms, 3×3×3 k-mesh, spin-polarised): 21 s (bands at 5 k-points) and 24 s (bands at 6 k-points) on 16 vCPUs (AMD EPYC)."]}}